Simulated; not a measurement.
{"formula": "Y6Rh2Ag", "space_group": "Immm", "property": "electric field gradients and quadrupole couplings", "method": {"name": "r²SCAN", "program": "dft", "known_error": "In our tests on 74 crystals, none a known magnet or with a U, 83 quadrupole couplings lay typically 10% from the measured ones, but small ones can be far off, and in four salts with nearly degenerate d orbitals Fe's Mössbauer splittings were mostly 1.6 to 3 times too large."}, "notes": ["The gradients are for atoms at rest. Vzz is the tensor's principal value of largest size. A site's number counts its element's sites in the structure's order.", "The gradients are those of the magnetic state, whose order, uneven filling of the orbitals or slight distortion can give a site a gradient or an asymmetry that the structure's symmetry forbids. Where it makes a site's atoms differ, the largest is given."], "caution": "Some of these results are doubtful; see the notes after them.", "structure": {"cell": {"a": 9.362, "b": 9.666, "c": 10.236}, "sites": [["Y", "8l", 0, 0.305, 0.2368], ["Y", "8m", 0.1907, 0, 0.1712], ["Y", "8n", 0.283, 0.3217, 0], ["Rh", "4g", 0, 0.1657, 0], ["Rh", "4i", 0, 0, 0.3709], ["Ag", "2b", 0, 0.5, 0.5], ["Ag", "2d", 0.5, 0, 0.5]], "relaxed_in": "r²SCAN", "starting_structure": "a calculated one from the Alexandria database"}, "values": {"sites": {"Y1": {"Vzz_1e21_V_per_m2": 4.69, "asymmetry": 0.24}, "Y2": {"Vzz_1e21_V_per_m2": 1.02, "asymmetry": 0.75}, "Y3": {"Vzz_1e21_V_per_m2": -7.39, "asymmetry": 0.05}, "Rh1": {"Vzz_1e21_V_per_m2": 11.6, "asymmetry": 0.14}, "Rh2": {"Vzz_1e21_V_per_m2": 6.04, "asymmetry": 0.69}, "Ag1": {"Vzz_1e21_V_per_m2": -1.39, "asymmetry": 0.61, "Vzz_axis": "along c"}, "Ag2": {"Vzz_1e21_V_per_m2": 2.78, "asymmetry": 0.89, "Vzz_axis": "along c"}}}, "ground_state": {"method": "r²SCAN", "program": "dft", "energy_above_hull_meV_per_atom": 29, "magnetic_order": "ferromagnetic", "kind_of_order_is_decided_in_this_method": false}, "notes_on_the_results": {"notes": ["By Löwdin's projections, Ag1's d orbitals hold 9.75 electrons, and dxy + dx²−y² − (dxz + dyz)/2 − dz² is +0.02, with z along the axis of Vzz; Ag2's d orbitals hold 9.73 electrons, and dxy + dx²−y² − (dxz + dyz)/2 − dz² is 0.00, with z along the axis of Vzz. These counts move charge from anions to cations, so they compare only between sites with like neighbours, and to about 0.03 electron. A positive imbalance makes Vzz more positive, but uneven p orbitals, which aren't counted, often outweigh it.", "At Y1, Y2, Y3, Rh1 and Rh2, a coarser mesh of k-points may change the gradient by up to a quarter, or by 0.04 × 10²¹ V/m² where it is small.", "Where the asymmetry is near 1, Vzz's sign and axis say little.", "The remaining notes are on the crystal's structure and ground state.", "The magnetic order is undecided, since the lowest states are too close to rank with confidence. DFT often gives a metal weak moments that the real one lacks, so this one's may not be real."]}, "run_times": {"this_property": ["r²SCAN single point with electric field gradients, 2 runs (18 atoms, spin-polarised): 75 s (192 k-points) and 3.0 min (500 k-points) on 16 vCPUs.", "r²SCAN single point (18 atoms, 192 k-points, spin-polarised): 1.7 min on 16 vCPUs (AMD EPYC).", "Together these used 95 vCPU-minutes."]}}